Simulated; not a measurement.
{"formula": "BaSO4", "space_group": "Pnma", "property": "the elastic constants, and the bulk, shear and Young's moduli", "method": {"name": "small strains, starting from the crystal as relaxed in PBEsol", "program": "our DFT code", "run_in": "PBEsol", "as_run": ["Our DFT code strained the relaxed crystal, in PBEsol."], "in_general": "The cell is strained slightly along each independent direction, its atoms are relaxed, and the elastic constants are read from the stresses, in the ground state's own method and magnetic order. The moduli are Hill's means for a dense polycrystal at 0 K. They say how a perfect crystal gives at first, and nothing of when it yields or breaks. Our DFT code, VASP or ABINIT gives the forces and stresses, and our own scripts fit the constants to them. Outside our DFT code they also relax the atoms, and they correct VASP's stress for its cutoff."}, "notes": ["Our DFT code strained the relaxed crystal, in PBEsol."], "caution": "Some of these results are doubtful; see the notes after them.", "structure": {"cell": {"a": 8.847, "b": 5.419, "c": 7.133}, "sites": [["Ba", "4c", 0.185, 0.25, 0.1566], ["S", "4c", 0.0631, 0.25, 0.6907], ["O", "4c", 0.1856, 0.25, 0.548], ["O", "4c", 0.4108, 0.25, 0.8936], ["O", "8d", 0.0811, 0.0264, 0.8128]], "relaxed_in": "PBEsol", "starting_structure": "a measured one from the Crystallography Open Database"}, "values": {"bulk_modulus_in_GPa": 57, "shear_modulus_in_GPa": 15, "Young's_modulus_in_GPa": 40}, "notes_on_the_results": {"notes": ["Elastic constants in GPa (atoms relaxed under strains of about 1%, x along a and y in the plane of a and b): C₁₁ = 96.3, C₁₂ = 49.2, C₁₃ = 36.7, C₂₂ = 79.7, C₂₃ = 32.5, C₃₃ = 107, C₄₄ = 2.0, C₅₅ = 29.1, C₆₆ = 21.0.", "A polycrystal, by Hill's mean: bulk modulus 57.5 GPa, shear modulus 14.5 GPa, Young's modulus 40.1 GPa, Poisson's ratio 0.38. The crystal is so anisotropic that the mean is only a rough guide, since Reuss's and Voigt's bounds put the shear modulus between 7.6 and 21.4 GPa."]}, "run_times": {"this_calculation": ["Our DFT code, PBEsol relaxation in a fixed cell for the elastic constants, 7 runs (24 atoms, 60 k-points): from 13 s (5 steps) to 25 s (7 steps) on 16 vCPUs (AMD EPYC), summing to 2.4 min."]}}